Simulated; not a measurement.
{"formula": "C5H9NO2PbS", "space_group": "P2_1", "property": "band gap", "method": {"name": "HSE06, without phonons or spin–orbit coupling, but for the values that name the coupling", "program": "dft", "known_error": "In our tests on 56 compounds of Tl, Pb or Bi, HSE06 without spin–orbit coupling missed the measured gap by 0.5 eV on average, and was usually too wide."}, "notes": ["HSE06's band edges were sought on its k-mesh, at points where the ground state's bands lie at or near their edges, and where its own levels pointed to a narrower gap. So a place that symmetry doesn't fix is usually taken from those bands, and is only rough.", "The change that spin–orbit coupling makes to the gap is from HSE06 made self-consistent with it.", "In our tests on 16 gaps under 4 eV, HSE06 with the coupling was 0.2 eV narrower than measured on average, and it can be 1 eV narrower in an ionic crystal.", "Coordinates of k are in the reciprocal axes of the conventional cell."], "structure": {"cell": {"a": 6.211, "b": 6.139, "c": 10.131, "beta": 108.01}, "sites": [["N", "2a", 0.046, 0.0026, 0.3268], ["H", "2a", 0.0476, 0.6464, 0.8743], ["H", "2a", 0.0471, 0.8471, 0.2899], ["H", "2a", 0.1099, 0.5268, 0.6606], ["H", "2a", 0.2004, 0.9136, 0.0378], ["H", "2a", 0.2258, 0.3012, 0.0078], ["H", "2a", 0.29, 0.7871, 0.2032], ["H", "2a", 0.3455, 0.4803, 0.1486], ["H", "2a", 0.4929, 0.8949, 0.1314], ["H", "2a", 0.4802, 0.7919, 0.9027], ["Pb", "2a", 0.2942, 0.1108, 0.5583], ["C", "2a", 0.0375, 0.3929, 0.2815], ["C", "2a", 0.078, 0.1666, 0.2287], ["C", "2a", 0.3128, 0.1418, 0.2067], ["C", "2a", 0.3245, 0.9198, 0.1414], ["C", "2a", 0.3531, 0.3163, 0.11], ["O", "2a", 0.0199, 0.0462, 0.8015], ["O", "2a", 0.0624, 0.4081, 0.4116], ["S", "2a", 0.4578, 0.6497, 0.6245]], "relaxed_in": "r²SCAN+rVV10", "starting_structure": "a measured one from the Crystallography Open Database"}, "values": {"band_gap_eV": 4.14, "gap_type": "indirect", "valence_top_at": "near k = (0.19, 0.44, 0.17)", "conduction_bottom_at": "zone-boundary point k = (0.5, 0, 0)", "least_direct_gap_eV": 4.39, "least_direct_gap_at": "near k = (0.43, 0.36, −0.42)", "band_gap_with_spin_orbit_eV": 3.7, "least_direct_gap_with_spin_orbit_eV": 3.78}, "ground_state": {"method": "r²SCAN+rVV10", "program": "dft", "energy_above_hull_meV_per_atom": 123, "band_gap_eV": 3.43, "band_gap_with_spin_orbit_eV": 3.07, "magnetic_order": "none"}, "run_times": {"this_property": ["HSE06 single point with band energies, 2 runs (38 atoms, 12 k-points): 38 s (bands at 5 k-points) and 57 s (bands at 10 k-points) on 16 vCPUs (AMD EPYC).", "HSE06+SOC single point with band energies (38 atoms, 12 k-points, bands at 5 k-points): 6.5 min on 16 vCPUs (AMD EPYC).", "Together these used 2.2 vCPU-hours."]}}